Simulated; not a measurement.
{"formula": "LaAgF4", "space_group": "P4/mmm", "property": "Seebeck coefficient against doping and temperature", "of": {"carriers": "holes"}, "method": {"name": "Boltzmann equation at a constant relaxation time, on r²SCAN's bands with spin–orbit coupling", "program": "The DFT code and BoltzTraP2 26.3.1", "known_error": "In our only tests with gaps over 1 eV in r²SCAN, on three oxides and TiCoSb, whose gaps reach 2.2 eV, it fell short of all 14 measured coefficients, typically by a third."}, "notes": ["BoltzTraP2 interpolated the bands from 82 k-points that symmetry leaves distinct, and misses further points near the edges by about 1 meV.", "Each mass is that of one parabolic band with as many holes and the same conductivity or Seebeck coefficient.", "The values without an axis are for grains of all orientations side by side.", "While one sign of carrier conducts, the coefficient depends on how the relaxation time changes with energy, and not on its length. The second set of values has scattering in proportion to the density of states, which in doped crystals missed measurements by more, nearly always falling short, and sometimes had the wrong sign.", "Doping only moves the Fermi level in the static crystal's bands, which is crude at 10²¹ per cm³. Phonon drag and polarons are left out, and whether the crystal can be so doped or so heated isn't calculated.", "The remaining notes are on the crystal's structure and ground state.", "r²SCAN puts Cu's and Ag's filled d levels too high, so such a compound's gap is typically 1 to 2 eV too narrow, and can close."], "caution": "Some of these results are doubtful; see the notes after them.", "structure": {"cell": {"a": 4.069, "c": 5.776}, "sites": [["Ag", "1a", 0, 0, 0], ["La", "1d", 0.5, 0.5, 0.5], ["F", "4i", 0, 0.5, 0.2694]], "relaxed_in": "r²SCAN", "starting_structure": "a calculated one, made by putting other elements into a structure from the Materials Project or the Crystallography Open Database and relaxing it with the learned potential PET-OMat"}, "values": {"net_doping_per_cm3": [1e+18, 1e+19, 1e+20, 1e+21], "seebeck_coefficient_microvolt_per_K": {"300 K": [813, 615, 417, 223], "600 K": [859, 661, 462, 263], "900 K": [883, 685, 486, 287]}, "seebeck_coefficient_with_scattering_by_density_of_states_microvolt_per_K": {"300 K": [767, 569, 372, 186], "600 K": [849, 650, 452, 256], "900 K": [879, 681, 482, 284]}, "seebeck_coefficient_by_axis_microvolt_per_K": {"a": {"300 K": [810, 611, 413, 220], "600 K": [858, 660, 462, 262], "900 K": [881, 682, 484, 284]}, "c": {"300 K": [860, 662, 463, 254], "600 K": [870, 671, 472, 271], "900 K": [906, 707, 509, 310]}}, "conductivity_over_relaxation_time_1e18_per_ohm_m_s": {"300 K": [0.002, 0.02, 0.19, 1.8], "600 K": [0.0013, 0.013, 0.13, 1.3], "900 K": [0.00097, 0.0097, 0.097, 0.94]}, "conductivity_over_relaxation_time_by_axis_1e18_per_ohm_m_s": {"a": {"300 K": [0.0027, 0.027, 0.27, 2.5], "600 K": [0.0018, 0.018, 0.18, 1.7], "900 K": [0.0013, 0.013, 0.13, 1.3]}, "c": {"300 K": [0.00039, 0.0039, 0.039, 0.41], "600 K": [0.00031, 0.0031, 0.031, 0.3], "900 K": [0.00025, 0.0025, 0.025, 0.24]}}, "fermi_level_below_the_valence_band_top_eV": {"300 K": [-0.19, -0.13, -0.07, -0.01], "600 K": [-0.43, -0.31, -0.19, -0.07], "900 K": [-0.69, -0.51, -0.33, -0.15]}, "conductivity_mass_in_electron_masses": {"300 K": [14, 14, 14, 15], "600 K": [21, 21, 21, 22], "900 K": [29, 29, 29, 30]}, "seebeck_mass_in_electron_masses": {"300 K": [12, 12, 12, 12], "600 K": [8.5, 8.5, 8.5, 8.1], "900 K": [6.8, 6.8, 6.8, 6.6]}, "highest_power_factor_over_relaxation_time_1e10_W_per_m_K2_s": {"300 K": 9.1, "600 K": 8.8, "900 K": 7.7}, "doping_at_that_power_factor_per_cm3": {"300 K": 1e+21, "600 K": 1e+21, "900 K": 1e+21}, "seebeck_coefficient_at_that_power_factor_microvolt_per_K": {"300 K": 223, "600 K": 263, "900 K": 287}, "gap_of_these_bands_eV": 3.12}, "ground_state": {"method": "r²SCAN", "program": "dft", "energy_above_hull_meV_per_atom": 58, "magnetic_order": "none"}, "notes_on_the_results": {"notes": ["The holes are so heavy that they may hop rather than move in bands, which the calculation assumes.", "The bands have a gap of 3.12 eV, against a gap of 3.27 eV without spin–orbit coupling. r²SCAN puts empty f bands too low and filled ones too high, so these results would be unreliable if the narrow f bands of La lay near a band edge, which this calculation doesn't tell.", "Within 0.3 eV of their top, the valence bands have maxima at Z (one valley), at Γ (one valley, 0.18 eV lower) and at Z (one valley, 0.25 eV lower). Valleys with a barrier of under 15 meV between them count as one.", "The highest power factor is sought among the dopings of 10¹⁷ to 10²¹ per cm³ that give the coefficient the carriers' own sign, and leave the Fermi level within 0.5 eV of the gap. At 300, 600 and 900 K it is still rising at one of those limits."]}, "run_times": {"this_property": ["r²SCAN+SOC single point with band energies, 3 runs (6 atoms, 96 k-points): from 6 s (bands at 16 k-points) to 9 s (bands at 44 k-points) on 4 vCPUs (AMD EPYC), summing to 23 s.", "BoltzTraP2, band interpolation and Boltzmann transport (6 atoms, 6 bands, 82 irreducible k-points): 7 s on 4 vCPUs (Intel Xeon).", "BoltzTraP2, band interpolation and search for valleys (6 atoms, 6 bands, 82 irreducible k-points): 3 s on 4 vCPUs (Intel Xeon).", "Together these used 2.2 vCPU-minutes."]}}